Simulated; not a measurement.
{"title": "On bare MgO(100), one Mg atom takes 1 acnac", "sort": "removal by an acid", "process": "A model of a step in thermal atomic layer etching. Materials and reagents are varied systematically, so this pair needn't be a known or workable etch.", "surface": "bare MgO(100). The reacting atom is one of the top Mg atoms, chosen for its low coordination. It starts with 5 O as neighbours.", "notation": "Each energy is that of its equation's right side less the left, so it's negative where energy is released. What isn't in square brackets is a gas. acnac is 4-iminopent-2-en-2-olate.", "series": [{"series": "On oxides, a metal atom takes 1 acnac", "what_changes": "the surface", "here": "bare MgO(100)"}, {"series": "On the (100) face of a rock-salt oxide, a metal atom takes 1 acnac", "what_changes": "the compound", "here": "MgO"}, {"series": "On bare MgO(100), one Mg atom takes 1 of an anionic ligand", "what_changes": "the ligand", "here": "acnac"}, {"series": "On bare MgO(100), one Mg atom takes one acnac after another", "what_changes": "their number", "here": 1}], "method": {"slab": "The slab was cut from the bulk crystal, with 3 planes, of which the lowest is held. Its back is bare and relaxed. For this record DFT relaxed all but the 32 held atoms of the slab's 96 (Mg₄₈O₄₈), in a periodic cell of 11.87 by 11.87 Å at 90° (1.41 nm²) that is 25 Å high.", "dft": "Plane-wave PAW DFT in our DFT code, with a cutoff of 570 eV (around which the plane waves fade out), the Γ point alone, Gaussian smearing of 0.02 eV and a dipole correction. Each gas is one molecule in a box, at the same cutoff. Structures were converged on r²SCAN+rVV10's own forces, to 0.03 eV/Å unless a doubt says otherwise, by our optimiser, in which a learned potential only chooses the next point. Each energy is then a single point with a search for lower electronic states, magnetic ones included. The values in HSE06-D3(BJ), rev-vdW-DF2, RPBE and ωB97M-V are such single points on r²SCAN+rVV10's structures, and not those methods' own minima or saddles. RPBE has no dispersion term, so can put a state that dispersion binds, as it does a large adsorbed molecule, far too high.", "search": "Each changed surface was searched with the potential PET-MAD-S 1.6, learned from r²SCAN without spin, with D3(BJ) added, in 432 relaxations from random starts, short hot dynamics, ligands placed anew, hops of anions and hops of protons. Only forms in which every ligand is whole and bonded to the reacting atom, and no other metal atom has moved by over 1.6 Å, were counted. Those counts include a deeper search, from new starts and with more moves of anions, for the surface with 1 acnac on its Mg atom and 1 H on its O atoms. Molecules' shapes and spins were searched with the learned potential OrbMol-v2. DFT relaxed the lowest one or few of each, and its own lowest is given. A lower form may exist."}, "known_errors": ["This sort missed our check against whether acetylacetone etches oxide powders continuously, a little or not at all, which tests only an order. Over 9 cases, the energy of an atom's whole removal from one flat face in r²SCAN+rVV10 put 7 of 20 like pairs (35%) in the measured order, where the mark was 75% and chance gives 50%. So these energies alone don't tell which oxides an acid etches. No other acid was tested. Split afterwards, 4 of 6 pairs of one valence were right, but only 3 of the other 14. The likely reason is that these energies lack the entropy of the gas that is used up, and so favour a metal that takes more ligands.", "A search with twice the effort and another seed led DFT to a form of one of the changed surfaces over 0.1 eV lower in 11 of 46 repeated cases (by up to 1.33 eV). Those repeats were made without any deeper search. On halides, slabs with 1.5 to 2.1 times the atoms changed 12 cases' energies by 0.076 eV on average (2.1% of their mean size), and by at most 0.22. VASP, on the same structures and where it found the same total moments, changed 26 cases' energies by 0.035 eV on average (1.3% of their mean size), and by at most 0.18. A finer k-mesh changed 24 cases' energies by 0.007 eV on average (0.2% of their mean size), and by at most 0.08.", "With two or more ligands on the atom, one search alone can miss a far lower form. ", "Molecules and crystals passed our check of the changes between like cases, against measured or tabulated enthalpies, which include the vibrations that these energies lack. r²SCAN+rVV10's mean errors, with their shares of the enthalpies' mean size, were 0.17 eV (5%) for 19 sublimations of halides, 0.10 eV (9%) for 13 gaseous dimers and adducts, 0.31 eV (33%) for 9 gas reactions that each exchange two to four F for Cl (half of it from InF₃ alone) and 0.33 eV (35%) for 4 reactions that form gaseous acetylacetonates. In the first two groups its values mostly lie above the enthalpies. On r²SCAN+rVV10's structures the four shares were 4, 8, 50 and 52% in HSE06-D3(BJ); 11, 10, 39 and 46% in rev-vdW-DF2; 43, 42, 41 and 53% in RPBE; 4, 5, 35 and 24% in ωB97M-V.", "Energies are electronic ones, extrapolated to no smearing, with no zero-point, thermal or entropy terms and no spin–orbit coupling. They hold for this slab and coverage, and the slab's size wasn't varied for this case.", "These are differences between minima. No barrier was calculated, nor any decomposition of the ligands, and each gas is the one written molecule, though some would condense or form larger ones."], "values": [{"quantity": "energy to take up the last ligand from its acid", "definition": "[the starting surface] + Hacnac → [the surface with 1 acnac on its Mg atom and 1 H on its O atoms]", "eV": {"r²SCAN+rVV10": -1.0, "HSE06-D3(BJ)": -1.16, "rev-vdW-DF2": -0.72, "RPBE": 0.16, "ωB97M-V": -1.01}, "agreement": "The 4 methods with dispersion agree on the sign, and span 0.44 eV, or 44% of r²SCAN+rVV10's value. RPBE, without dispersion, has the opposite sign to r²SCAN+rVV10."}], "notes": ["In the search for the surface with 1 acnac on its Mg atom and 1 H on its O atoms, the learned potential met a form 0.14 eV below its own lowest, in which a proton went back to a ligand or to a metal atom, and which DFT didn't calculate. That form was passed over, so the state may be metastable."], "states": {"about": "All of these are r²SCAN+rVV10's, unless a key names another method. An atom's number is its place in the cell, and a bonded neighbour is any atom within about 1.3 times the sum of the covalent radii. A slab's gap and edges are those of the whole thin slab at its k-points, surface states and underside included, so they aren't the material's own. The dipole is the whole cell's, and is positive where its positive end is on top. Numbers differ from state to state. Positions are those of the reacting atom, its ligands and their bonded neighbours, or of the atoms around a vacancy, with the vacuum along +z.", "each": [{"state": "the starting surface", "formula": "Mg₄₈O₄₈", "bonded_neighbours_Å": {"Mg74": "O58 2.08, O90 2.10, O89 2.10, O85 2.10, O86 2.10"}, "bonds_that_tie_it_to_the_surface_Å": {"Mg74": [2.08, 2.1, 2.1, 2.1, 2.1]}, "bader_charges_e": {"Mg74": 1.74}, "gap_eV": {"r²SCAN+rVV10": 4.09, "HSE06-D3(BJ)": 4.89}, "band_edges_from_the_vacuum_eV": {"r²SCAN+rVV10": {"highest_filled": -5.45, "lowest_empty": -1.36}, "HSE06-D3(BJ)": {"highest_filled": -6.1, "lowest_empty": -1.22}}, "dipole_e_Å": 0.0, "positions_Å": "O58 5.91 2.96 8.12; Mg74 5.91 2.96 10.20; O85 4.43 1.48 10.24; O86 4.43 4.44 10.24; O89 7.40 1.48 10.24; O90 7.40 4.44 10.24"}, {"state": "the surface with 1 acnac on its Mg atom and 1 H on its O atoms", "formula": "Mg₄₈C₅H₉NO₄₉", "other_starts_relaxed_by_dft_lie_higher_by_eV": [0.0, 0.11, 0.3], "bonded_neighbours_Å": {"Mg74": "O85 2.04, O86 2.11, O89 2.16, O58 2.23, O90 2.27, N104 2.17", "H97": "O90 0.99"}, "bonds_that_tie_it_to_the_surface_Å": {"Mg74": [2.04, 2.11, 2.16, 2.23, 2.27]}, "ligands'_bonds_to_metal_atoms_Å": ["acnac: O98–Mg75 2.01, N104–Mg74 2.17"], "rise_from_its_starting_place_Å": 0.18, "bader_charges_e": {"Mg74": 1.75, "O98": -1.34, "N104": -1.33, "sum over the ligands": -0.9}, "gap_eV": {"r²SCAN+rVV10": 3.46, "HSE06-D3(BJ)": 4.01}, "band_edges_from_the_vacuum_eV": {"r²SCAN+rVV10": {"highest_filled": -4.85, "lowest_empty": -1.39}, "HSE06-D3(BJ)": {"highest_filled": -5.27, "lowest_empty": -1.26}}, "dipole_e_Å": -0.06, "positions_Å": "O58 5.93 2.97 8.16; Mg74 5.83 2.89 10.38; Mg75 5.83 6.02 10.35; O85 4.41 1.44 10.22; O86 4.41 4.44 10.21; O89 7.42 1.45 10.22; O90 7.50 4.43 10.38; H97 7.21 4.49 11.32; O98 6.13 5.66 12.30; C99 5.30 5.52 13.26; C100 4.64 6.79 13.74; C101 5.01 4.32 13.90; C102 5.60 3.06 13.61; C103 5.44 2.02 14.69; N104 6.24 2.78 12.51; H105 4.16 7.28 12.89; H106 3.91 6.62 14.53; H107 5.41 7.47 14.10; H108 4.37 4.37 14.77; H109 4.38 1.77 14.81; H110 5.98 1.10 14.44; H111 5.79 2.39 15.66; H112 6.64 1.84 12.57"}, {"state": "Hacnac", "formula": "C₅H₉NO", "bonded_neighbours_Å": {"H1": "N8 1.02"}, "bader_charges_e": {"H1": 0.51, "O2": -1.21, "N8": -1.28}}]}, "run_times": ["r²SCAN+rVV10 relaxation in our DFT code, with the learned potential PET-MAD choosing the steps, 5 runs (96 to 112 atoms): 31 to 128 s each on 16 vCPUs (AMD EPYC, Intel Xeon).", "r²SCAN+rVV10 single point in our DFT code, with a search for lower electronic states, 5 runs (96 to 112 atoms): 44 to 185 s each on 16 vCPUs (AMD EPYC, Intel Xeon).", "search for low forms with the learned potential PET-MAD and D3(BJ), 4 runs (97 to 112 atoms): 1,688 to 2,120 s each on 16 vCPUs (AMD EPYC, Intel Xeon).", "search for low forms with the learned potential PET-MAD and D3(BJ) (96 atoms): 1,757 s on 32 vCPUs (AMD EPYC).", "rev-vdW-DF2 single point in our DFT code, with a search for lower electronic states, 2 runs (96 to 112 atoms): 24 to 77 s each on 16 vCPUs (AMD EPYC, Intel Xeon).", "RPBE single point in our DFT code, with a search for lower electronic states, 2 runs (96 to 112 atoms): 19 to 43 s each on 16 vCPUs (AMD EPYC).", "HSE06-D3(BJ) single point in our DFT code, with a search for lower electronic states (96 atoms): 13 s on one H100.", "ωB97M-V single point in our DFT code, with a search for lower electronic states (96 atoms): 21 s on one H200.", "HSE06-D3(BJ) single point in our DFT code, with a search for lower electronic states (112 atoms): 253 s on 16 vCPUs (AMD EPYC).", "ωB97M-V single point in our DFT code, with a search for lower electronic states (112 atoms): 998 s on 16 vCPUs (Intel Xeon).", "search for a molecule's low forms with the learned potential OrbMol-v2 (16 atoms): 68 s on 8 vCPUs (Intel Xeon).", "r²SCAN+rVV10 relaxation of a molecule in our DFT code, with the learned potential OrbMol-v2 choosing the steps (16 atoms): 30 s on 16 vCPUs (AMD EPYC).", "r²SCAN+rVV10 single point of a molecule in our DFT code, with a search for lower electronic states (16 atoms): 53 s on 8 vCPUs (AMD EPYC).", "rev-vdW-DF2 single point of a molecule in our DFT code, with a search for lower electronic states (16 atoms): 33 s on 8 vCPUs (AMD EPYC).", "RPBE single point of a molecule in our DFT code, with a search for lower electronic states (16 atoms): 18 s on 8 vCPUs (AMD EPYC).", "HSE06-D3(BJ) single point of a molecule in our DFT code, with a search for lower electronic states (16 atoms): 19 s on one H200.", "ωB97M-V single point of a molecule in our DFT code, with a search for lower electronic states (16 atoms): 20 s on one H200."]}